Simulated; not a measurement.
{"formula": "AgScP2Se6", "space_group": "P-31c", "property": "point defect", "of": {"defect": "Br on Se's site"}, "method": {"name": "HSE06 supercell at one k-point, with the atoms held where r²SCAN+rVV10 left them after a search in PBEsol, and corrected for its size", "program": "VASP 6.6.1, with our DFT code for the band gap and the permittivities, and pydefect 0.10.1 for the correction", "known_error": "Twenty donors' levels were 0.13 eV from measured ones on average, but the eight deeper than 0.1 eV were 0.3 off and the worst 1.2."}, "notes": ["Charges from +1 to −1 were calculated, in a supercell of 60 atoms whose images lie 11.2 Å apart. There, at one mean-value k-point, away from Γ, VASP relaxed twelve defect structures with PBEsol, and then, with r²SCAN+rVV10, the best at each charge that the defect held. A relaxation stops, often at its first step in the second functional, once it is predicted to gain under 4 meV more in the first or 8 meV in the second, and that gain is counted. One that runs out of steps may have up to 50 meV left. The size correction (after Kumagai and Oba) uses a static permittivity of 6.2 to 14.7 by axis.", "Only the nearest neighbours are listed, so longer bonds may be left out.", "The remaining notes are on the crystal's structure and ground state.", "r²SCAN+rVV10 puts Cu's and Ag's filled d levels too high, so such a compound's gap is typically 0.6 to 1.1 eV too narrow, and can close."], "values": {"host_band_gap_eV": 2.39, "stable_charges": [1, -1], "further_charges_may_be_stable": true, "transition_levels": [{"charges": "+1/-1", "above_valence_band_eV": 1.04, "below_conduction_band_eV": 1.35}]}, "structure": {"cell": {"a": 6.465, "c": 13.42}, "sites": [["Ag", "2c", "1/3", "2/3", 0.25], ["Sc", "2a", 0, 0, 0.25], ["P", "4f", "1/3", "2/3", 0.6668], ["Se", "12i", 0.0212, 0.3308, 0.6194]], "relaxed_in": "r²SCAN+rVV10", "starting_structure": "a calculated one from the Materials Project"}, "ground_state": {"method": "r²SCAN+rVV10", "program": "our DFT code", "energy_above_hull_meV_per_atom": 0, "magnetic_order": "none"}, "notes_on_the_results": {"notes": ["VASP then ran HSE06 on three of the defect's structures and on the perfect cell, with the atoms held. Those are the states that were stable in r²SCAN or might become so, and the hybrid hasn't tested any other charge. The valence-band top is the perfect cell's highest level, moved by r²SCAN's step from its k-point to the true top, and the gap of 2.4 eV is HSE06's by our DFT code.", "As the Fermi level rises through the gap, the defect's charge goes from +1 to −1. (+1/−1) lies 1.04 eV above the valence-band top and 1.35 eV below the conduction-band bottom. It takes more than one electron at once, but there the charge 0 lies 0.00 eV higher, so near that a negative U isn't shown.", "Counting from the valence-band top, the study from r²SCAN+rVV10's energies, in the same gap, has (+1/0) at 0.94 eV; (0/−1) at 0.97 eV.", "At a charge of +1, it has 1 P at 2.36 Å and 1 Sc at 2.80 Å, where Se had 1 P at 2.19 Å and 1 Sc at 2.72 Å. At a charge of −1, it has 1 Sc at 2.52 Å and 1 Ag at 2.98 Å, where Se had 1 P at 2.19 Å, 1 Sc at 2.72 Å and 1 Ag at 2.89 Å (of which 1 P is now 3.55 Å away), and one P atom has moved 1.2 Å away from the defect's site."]}, "run_times": {"this_property": ["Our DFT code, r²SCAN single point, 2 runs (20 atoms): 22 s (32 k-points) and 36 s (108 k-points) on 4 vCPUs (AMD EPYC).", "Our DFT code, r²SCAN single point with band energies, 3 runs (20 atoms, 32 k-points): from 12 s (bands at 40 k-points) to 18 s (bands at 45 k-points) on 16 vCPUs (AMD EPYC), summing to 43 s.", "Our DFT code, r²SCAN single point with band energies (20 atoms, 48 k-points, bands at 4 k-points): 37 s on 4 vCPUs (AMD EPYC).", "Our DFT code, HSE06 single point with band energies (20 atoms, 32 k-points, bands at 3 k-points): 3.2 min on 16 vCPUs (AMD EPYC).", "Our DFT code, r²SCAN DFPT Γ-point phonons, permittivity and Born charges with their ground state (20 atoms, 48 k-points, further k-points of its own for the field's response): 2.1 min on 16 vCPUs (AMD EPYC).", "pydefect, finite-size charge corrections, 13 runs: 2 to 3 s each on 4 vCPUs, summing to 32 s.", "Its runs, timed or not, include those on the perfect crystal, and the semilocal search for the defect's structures."]}}